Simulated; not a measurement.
{"formula": "BaMnP2Se8", "space_group": "P-3", "property": "band gap", "method": {"name": "HSE06, without phonons or spin–orbit coupling", "program": "dft", "known_error": "In our tests HSE06 and r²SCAN disagreed on which magnets are half-metals, as on Co₂MnSi and Co₂FeSi, and we have no test of one spin's gap against measurement."}, "notes": ["HSE06 exaggerates a metal's splitting of the spins, and can make a half-metal of one that really has no such gap, or no moments.", "The calculation keeps the crystal's symmetry, so it could miss a gap that needs orbitals or charges to order, or atoms to pair.", "The remaining notes are on the crystal's structure and ground state.", "r²SCAN+rVV10 can give a metal moments that are too large, or that the real one lacks, and can choose the wrong order."], "caution": "The crystal's structure or ground state is in some doubt; see the notes after the results.", "structure": {"cell": {"a": 6.172, "c": 8.914}, "sites": [["Ba", "1a", 0, 0, 0], ["Mn", "1b", 0, 0, 0.5], ["P", "2d", "1/3", "2/3", 0.2666], ["Se", "2d", "1/3", "2/3", 0.0244], ["Se", "6g", 0.0184, 0.3299, 0.6697]], "relaxed_in": "r²SCAN+rVV10", "starting_structure": "a calculated one from the Alexandria database"}, "values": {"band_gap_eV": 0.0, "gap_of_one_spin_eV": 1.49}, "ground_state": {"method": "r²SCAN+rVV10", "program": "dft", "energy_above_hull_meV_per_atom": 104, "band_gap_eV": 0.0, "magnetic_order": "ferromagnetic", "kind_of_order_is_decided_in_this_method": false}, "notes_on_the_results": {"notes": ["The bands touch, cross or nearly do, so any gap is under 0.05 eV.", "The band edges aren't followed once the gap has closed, so how far the bands overlap or have crossed is unknown.", "It is a half-metal in HSE06: the minority spin has a gap of 1.49 eV, with the Fermi level about 0.2 eV above the gap's lower edge.", "In r²SCAN+rVV10 it is a half-metal too.", "The remaining notes are on the crystal's structure and ground state.", "The magnetic order is undecided, since the lowest states are too close to rank with confidence.", "The ground state's bands, in r²SCAN+rVV10, touch or overlap only slightly, and that functional can close a real gap."]}, "run_times": {"this_property": ["HSE06 single point with band energies, 2 runs (12 atoms, 48 k-points, bands at 6 k-points, spin-polarised): 77 to 88 s each on 16 vCPUs (AMD EPYC).", "PBEsol+U single point, 2 runs (12 atoms, 12 k-points, spin-polarised): 6 to 9 s each on 4 vCPUs (AMD EPYC).", "PBEsol+U search for the lowest filling of the orbitals (12 atoms, 12 k-points, spin-polarised, light settings): 7 s on 4 vCPUs (AMD EPYC).", "Together these used 45 vCPU-minutes."]}}